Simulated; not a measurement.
{"formula": "CsCO", "space_group": "I4/mmm", "property": "electric field gradients and quadrupole couplings", "method": {"name": "r²SCAN", "program": "dft", "known_error": "In our tests on 74 crystals, 83 quadrupole couplings of various elements lay typically 10% from the measured ones, and within 25% four times in five, though small ones can be far off."}, "notes": ["The gradients are for atoms at rest. Vzz is the tensor's principal value of largest size. A coupling is the size of eQVzz/h, for the isotope's tabulated quadrupole moment Q (Stone, IAEA, INDC(NDS)-0833, 2021).", "The remaining notes are on the crystal's structure and ground state.", "The gap in r²SCAN is typically 20 to 30% too narrow, by our tests."], "structure": {"cell": {"a": 4.371, "c": 13.509}, "sites": [["Cs", "4e", 0, 0, 0.1383], ["C", "4e", 0, 0, 0.4543], ["O", "4e", 0, 0, 0.3586]], "relaxed_in": "r²SCAN", "starting_structure": "a calculated one from the Materials Cloud three-dimensional crystals database, as copied in the data set Massive Atomic Diversity"}, "values": {"sites": {"Cs": {"Vzz_1e21_V_per_m2": 4.1, "asymmetry": 0.0, "isotope": "133Cs", "quadrupole_coupling_size_MHz": 0.34, "highest_NQR_line_MHz": 0.073}, "C": {"Vzz_1e21_V_per_m2": 0.56, "asymmetry": 0.0}, "O": {"Vzz_1e21_V_per_m2": 16.0, "asymmetry": 0.0, "Vzz_axis": "along c (towards a neighbouring C)", "isotope": "17O", "quadrupole_coupling_size_MHz": 9.88, "highest_NQR_line_MHz": 2.96}}}, "ground_state": {"method": "r²SCAN", "program": "dft", "energy_above_hull_meV_per_atom": 338, "magnetic_order": "none"}, "notes_on_the_results": {"notes": ["By Löwdin's projections, O's p orbital along the axis of Vzz holds 1.36 electrons, and the two across it 1.72 each on average. These counts move charge from anions to cations, so they compare only between sites with like neighbours, and to about 0.03 electron. In our tests such counts followed large changes of a gradient, but not always those of about 10%."]}, "run_times": {"this_property": ["r²SCAN single point with electric field gradients (6 atoms, 288 k-points): 4 s on 4 vCPUs (AMD EPYC).", "r²SCAN single point (6 atoms, 288 k-points): 4 s on 4 vCPUs (AMD EPYC).", "Together these used 32 vCPU-seconds."]}}